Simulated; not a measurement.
{"formula": "SrSeS2", "space_group": "C2/c", "property": "effective masses", "method": {"name": "r²SCAN+rVV10 without spin–orbit coupling or phonons, as the bare bands' conductivity masses, averaged over each edge's carriers at 300 K", "program": "The DFT code and BoltzTraP2 26.3.1"}, "notes": ["A carrier's mass is the harmonic mean over directions.", "The distance to the next band is the least at one k-point, among the states within 0.1 eV of the edge.", "Coordinates of k are in the reciprocal axes of the conventional cell."], "caution": "Some of these results are doubtful; see the notes after them.", "structure": {"cell": {"a": 8.299, "b": 7.421, "c": 8.26, "beta": 120.19}, "sites": [["Sr", "4e", 0, 0.1182, 0.25], ["Se", "4e", 0, 0.6009, 0.25], ["S", "8f", 0.1445, 0.2078, 0.6567]], "relaxed_in": "r²SCAN+rVV10", "starting_structure": "a calculated one from the Alexandria database"}, "values": {"electron_mass_mₑ": 0.47, "electron_masses_by_direction_mₑ": {"at 3° from a": 0.29, "along b": 0.41, "at 3° from the normal to the ab plane": 1.9}, "electron_density_of_states_mass_mₑ": 0.58, "effective_density_of_conduction_states_at_300_K_per_cm3": 1.1e+19, "conduction_bottom_at": "zone-boundary point k = (0, 1, 0)", "distance_to_the_next_conduction_band_eV": 0.17, "hole_mass_mₑ": 2.1, "hole_masses_by_direction_mₑ": {"at 3° from [10−1]": 1.5, "along b": 1.8, "at 4° from [101]": 4.2}, "hole_density_of_states_mass_mₑ": 5.0, "effective_density_of_valence_states_at_300_K_per_cm3": 2.8e+20, "valence_top_at": "zone-boundary point k = (0.5, 0.5, 0)", "distance_to_the_next_valence_band_eV": 0.0}, "ground_state": {"method": "r²SCAN+rVV10", "program": "dft", "energy_above_hull_meV_per_atom": 99, "magnetic_order": "none"}, "notes_on_the_results": {"notes": ["The gap of these bands, 0.93 eV, is well under HSE06's with spin–orbit coupling, 1.65, so a light band's mass is probably too light.", "The remaining notes are on the crystal's structure and ground state.", "Started from a learned potential's guess instead, DFT relaxes the crystal into another form, with space group C2/c and 27.64 Å³ per atom, which is 21 meV per atom lower, and which the energy above the hull doesn't count.", "At its size, the gap in r²SCAN+rVV10 is typically 20 to 40% too narrow, by our tests, and can be under half the real one."], "on_the_method": {"known_error": "These bands' gap is far from HSE06's, which our tests don't cover, and a light band's mass can then be off by a factor of two or more."}}, "run_times": {"this_property": ["r²SCAN+rVV10 single point with band energies, 5 runs (8 atoms, 45 k-points): from 6 s (bands at 78 k-points) to 12 s (bands at 320 k-points) on 16 vCPUs (AMD EPYC), summing to 45 s.", "BoltzTraP2, band interpolation and Boltzmann transport (8 atoms, 4 bands, 596 irreducible k-points): 6 s on 4 vCPUs (AMD EPYC).", "Together these used 12 vCPU-minutes."]}}